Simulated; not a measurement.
{"formula": "Hg(NO3)(OH)", "space_group": "P2_1/c", "property": "point defect", "of": {"defect": "interstitial Li"}, "method": {"name": "HSE06 supercell at one k-point, with the atoms held where r²SCAN+rVV10 left them after a search in PBEsol, and corrected for its size", "program": "VASP 6.6.1, with our DFT code for the band gap and the permittivities, and pydefect 0.10.1 for the correction"}, "notes": ["Charges from +1 to −1 were calculated, in a supercell of 84 atoms whose images lie 9.7 Å apart. There, at one mean-value k-point, away from Γ, VASP relaxed seven defect structures with PBEsol, and then, with r²SCAN+rVV10, the best at each charge that the defect held. A relaxation stops, often at its first step in the second functional, once it is predicted to gain under 4 meV more in the first or 8 meV in the second, and that gain is counted. One that runs out of steps may have up to 50 meV left. The size correction (after Kumagai and Oba) uses a static permittivity of 6.5 to 9.4 by axis.", "Only its likeliest places were calculated, so a lower one may have been missed. Only the nearest neighbours are listed, so longer bonds may be left out.", "The remaining notes are on the crystal's structure and ground state.", "The gap in r²SCAN+rVV10 is typically 20 to 30% too narrow, by our tests."], "caution": "Some of these results are doubtful; see the notes after them.", "structure": {"cell": {"a": 6.517, "b": 7.163, "c": 7.621, "beta": 114.42}, "sites": [["Hg", "4e", 0.004, 0.1311, 0.2725], ["N", "4e", 0.4135, 0.159, 0.0811], ["H", "4e", 0.2754, 0.6358, 0.9502], ["O", "4e", 0.1095, 0.6305, 0.9024], ["O", "4e", 0.213, 0.1049, 0.0384], ["O", "4e", 0.4266, 0.5722, 0.2977], ["O", "4e", 0.4434, 0.2005, 0.4961]], "relaxed_in": "r²SCAN+rVV10", "starting_structure": "a calculated one from the Materials Project"}, "values": {"host_band_gap_eV": 3.78, "stable_charges": [1], "further_charges_may_be_stable": true, "transition_levels": []}, "ground_state": {"method": "r²SCAN+rVV10", "program": "our DFT code", "energy_above_hull_meV_per_atom": 0, "magnetic_order": "none"}, "notes_on_the_results": {"notes": ["VASP then ran HSE06 on four of the defect's structures and on the perfect cell, with the atoms held. Those are the states that were stable in r²SCAN or might become so, and the hybrid hasn't tested any other charge. The valence-band top is the perfect cell's highest level, moved by r²SCAN's step from its k-point to the true top, and the gap of 3.8 eV is HSE06's by our DFT code. These values leave out spin–orbit coupling, which narrows the ground state's gap by 0.03 eV.", "The study in r²SCAN has these doubts. A charge more negative than 0 would be unusual for this defect, and isn't counted. Whether a charge more negative than +1 is stable isn't known, since that turns on an energy that this method can't give. The hybrid ran only on its structures, so a level beside a charge of −1 isn't settled here either.", "As the Fermi level rises through the gap, the defect's charge seems to go from +1 to −1. (+1/−1) isn't settled: at a charge of 0, the study in r²SCAN, with self-interaction taken out, traps its electron, and the hybrid binds it less than that study does, and by under 0.6 eV if at all, on a structure from that study. Whatever that state's energy, the charges +1 and −1 cross 3.24 eV above the valence-band top and 0.54 eV below the conduction-band bottom, so the donor level is at least that deep. The charge of −1 may not be stable at all, since the state at a charge of 0 may lie lower.", "Counting from the valence-band top, the study from r²SCAN+rVV10's energies, in the same gap, has (+1/−1) at 3.06 eV. Not all of that study's levels are settled.", "At a charge of +1, it has 5 O at 2.01 to 2.24 Å and 2 H at 2.33 Å. At a charge of −1, it has 5 O at 2.01 to 2.16 Å and 1 H at 2.45 Å, and one O atom has moved 1.1 Å away from it.", "At a charge of −1 the defect has more electrons than its kind usually holds. The extra electrons may be trapped on the host's atoms beside it, and no run shows whether they would be lower if trapped far away.", "These further numbers aren't settled. A state at a charge of 0 isn't counted, since a carrier is bound less than in r²SCAN with its self-interaction taken out. If it is counted, then by HSE06's own states, at +1, 0 and −1, the metastable (+1/0) lies 0.21 eV below the conduction-band bottom.", "HSE06 often makes so wide a gap too narrow, by a few tenths of an eV or, in the widest, by over 2 eV, so levels may lie further from one edge or both than is given, and one just inside the true gap may be missed."], "on_the_method": {"known_error": "This sort of defect wasn't checked systematically, but donors' levels deeper than 0.1 eV were 0.3 eV from measured ones on average, and anion vacancies' 0.5 eV."}}, "run_times": {"this_property": ["Our DFT code, r²SCAN single point (28 atoms, 36 k-points): 7 s on 4 vCPUs (AMD EPYC 9R45).", "Our DFT code, r²SCAN single point (28 atoms, 120 k-points): 10 s on 16 vCPUs (AMD EPYC).", "Our DFT code, r²SCAN single point with band energies, 2 runs (28 atoms, 36 k-points): 8 s (bands at 16 k-points) and 14 s (bands at 92 k-points) on 16 vCPUs (AMD EPYC).", "Our DFT code, HSE06 single point with band energies (28 atoms, 36 k-points, bands at 1 k-point): 3.2 min on 16 vCPUs (Intel Xeon).", "Our DFT code, r²SCAN single point with band energies (28 atoms, 60 k-points, bands at 4 k-points): 12 s on 16 vCPUs (Intel Xeon).", "Our DFT code, r²SCAN DFPT Γ-point phonons, permittivity and Born charges with their ground state (28 atoms, 48 k-points, further k-points of its own for the field's response): 1.9 min on 16 vCPUs (Intel Xeon).", "pydefect, finite-size charge corrections, 18 runs: 2 to 6 s each on 4 vCPUs, summing to 64 s.", "Its runs, timed or not, include those on the perfect crystal, and the semilocal search for the defect's structures."]}}